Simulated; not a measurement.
{"series": "N(CH3)2* + H2O* → HN(CH3)2* + OH*, on the clean faces of conductors", "what_changes": "the face", "about": "These values are gathered from the members' own records, and the series may have further members that aren't given here. A pair of members is compared in the methods that have both. The methods disagree on it if two put it in opposite orders, each by more than any stated margin, and it's otherwise too close to tell if one is within that margin. Signs are counted likewise. A percentage is null where the mean size is within the margin. Agreement between methods doesn't show that they're right.", "quantities": [{"quantity": "the reaction's energy, in eV", "methods_and_checks": ["Plane-wave PAW DFT. rev-vdW-DF2 made the structures and vibrations, from starts that learned potentials proposed, and r²SCAN+rVV10, optB88-vdW and RPBE are single points on those structures. optB88-vdW is close kin to rev-vdW-DF2, so their agreement shows little, and RPBE has no dispersion, so it binds large fragments too weakly. A star marks what is adsorbed. Each fragment is alone in its cell on a clean face, where a film that grows is crowded and rough. Energies are electronic, with no zero-point energy unless they say so. Against 9 binding energies of H, O and small molecules on Ru, Rh and Ir, derived from measurements, the mean absolute error was 0.33 eV (29% of the mean size) in rev-vdW-DF2, 0.49 (43%) in r²SCAN+rVV10, 0.33 (29%) in optB88-vdW and 0.29 (25%) in RPBE. In rev-vdW-DF2, all of them were too strong. RPBE's error is mostly that of NH₃ and two alkanes, which it binds too weakly or not at all. In rev-vdW-DF2, 7 differences between them of over 0.2 eV (0.61 on average) were 25% off, and 100% had the right sign. So rev-vdW-DF2 missed our pass mark (0.2 eV and 25%, with differences under 50% off and 85% right in sign). Trends between faces are barely tested. No measured case had a halogen, a precursor or a large ligand, or was on Mo or a compound."], "members": [{"member": "Mo(110)", "rev-vdW-DF2": -0.69, "r²SCAN+rVV10": -0.76, "optB88-vdW": -0.74, "RPBE": -0.69}, {"member": "Mo(111)", "rev-vdW-DF2": -0.45, "r²SCAN+rVV10": -0.44, "optB88-vdW": -0.52, "RPBE": -0.68}, {"member": "Mo(321)", "rev-vdW-DF2": -0.51, "r²SCAN+rVV10": -0.57, "optB88-vdW": -0.55, "RPBE": -0.57}, {"member": "W(110)", "rev-vdW-DF2": -0.58, "r²SCAN+rVV10": -0.66, "optB88-vdW": -0.63, "RPBE": -0.58}], "agreement": {"margin": 0.05, "all methods but RPBE": {"on_each_member's_sign": {"agree": 4, "disagree": 0}, "on_each_pair's_order": {"agree": 5, "disagree": 0, "too_close_to_tell": 1}}, "all methods": {"on_each_member's_sign": {"agree": 4, "disagree": 0}, "on_each_pair's_order": {"agree": 2, "disagree": 2, "too_close_to_tell": 2}}, "r²SCAN+rVV10 against rev-vdW-DF2": {"on_each_member's_sign": {"agree": 4, "disagree": 0}, "on_each_pair's_order": {"agree": 6, "disagree": 0}, "mean_difference": -0.05, "mean_absolute_difference_as_percent_of_the_mean_size": 9.9, "mean_absolute_difference_in_changes_between_members_as_percent_of_their_mean_size": 35.4}, "optB88-vdW against rev-vdW-DF2": {"on_each_member's_sign": {"agree": 4, "disagree": 0}, "on_each_pair's_order": {"agree": 5, "disagree": 0, "too_close_to_tell": 1}, "mean_difference": -0.0525, "mean_absolute_difference_as_percent_of_the_mean_size": 9.4, "mean_absolute_difference_in_changes_between_members_as_percent_of_their_mean_size": 11.4}, "RPBE against rev-vdW-DF2": {"on_each_member's_sign": {"agree": 4, "disagree": 0}, "on_each_pair's_order": {"agree": 2, "disagree": 2, "too_close_to_tell": 2}, "mean_difference": -0.0725, "mean_absolute_difference_as_percent_of_the_mean_size": 13.0, "mean_absolute_difference_in_changes_between_members_as_percent_of_their_mean_size": 94.9}}}, {"quantity": "the barrier, as the rise from the reactants to the highest of them, the top and the products, in eV", "methods_and_checks": ["Plane-wave PAW DFT. rev-vdW-DF2 made the structures and vibrations, from starts that learned potentials proposed, and r²SCAN+rVV10, optB88-vdW and RPBE are single points on those structures. optB88-vdW is close kin to rev-vdW-DF2, so their agreement shows little, and RPBE has no dispersion, so it binds large fragments too weakly. A star marks what is adsorbed. Each fragment is alone in its cell on a clean face, where a film that grows is crowded and rough. Energies are electronic, with no zero-point energy unless they say so. Against 15 barriers of small molecules on Ru, Rh, Ir and NiAl, derived from measurements (three are those of functionals that match molecular beams, one of them RPBE), the mean absolute error was 0.41 eV (46% of the mean size) in rev-vdW-DF2, 0.50 (55%) in r²SCAN+rVV10, 0.35 (39%) in optB88-vdW and 0.16 (18%) in RPBE. On average rev-vdW-DF2 put the 7 from the gas 0.56 eV (77%) too low, the 5 splittings on the surface 0.29 eV (31%) too low and the 3 recombinations 0.28 eV (22%) too high. In rev-vdW-DF2, 29 differences between them of over 0.2 eV (0.87 on average) were 58% off, and 86% had the right sign. So rev-vdW-DF2 missed our pass mark (0.2 eV and 25%, with differences under 50% off and 85% right in sign). RPBE met it. Trends between faces are barely tested. No measured case had a halogen, a precursor or a large ligand, or was on Mo or a silicide."], "members": [{"member": "Mo(110)", "rev-vdW-DF2": 0.43, "r²SCAN+rVV10": 0.46, "optB88-vdW": 0.41, "RPBE": 0.36}, {"member": "Mo(111)", "rev-vdW-DF2": 0.3, "r²SCAN+rVV10": 0.3, "optB88-vdW": 0.28, "RPBE": 0.34}, {"member": "Mo(321)", "rev-vdW-DF2": 0.59, "r²SCAN+rVV10": 0.54, "optB88-vdW": 0.6, "RPBE": 0.68}, {"member": "W(110)", "rev-vdW-DF2": 0.42, "r²SCAN+rVV10": 0.46, "optB88-vdW": 0.4, "RPBE": 0.35}], "agreement": {"margin": 0.05, "all methods but RPBE": {"on_each_member's_sign": {"agree": 4, "disagree": 0}, "on_each_pair's_order": {"agree": 5, "disagree": 0, "too_close_to_tell": 1}}, "all methods": {"on_each_member's_sign": {"agree": 4, "disagree": 0}, "on_each_pair's_order": {"agree": 3, "disagree": 0, "too_close_to_tell": 3}}, "r²SCAN+rVV10 against rev-vdW-DF2": {"on_each_member's_sign": {"agree": 4, "disagree": 0}, "on_each_pair's_order": {"agree": 5, "disagree": 0, "too_close_to_tell": 1}, "mean_difference": 0.005, "mean_absolute_difference_as_percent_of_the_mean_size": 6.9, "mean_absolute_difference_in_changes_between_members_as_percent_of_their_mean_size": 34.1}, "optB88-vdW against rev-vdW-DF2": {"on_each_member's_sign": {"agree": 4, "disagree": 0}, "on_each_pair's_order": {"agree": 5, "disagree": 0, "too_close_to_tell": 1}, "mean_difference": -0.0125, "mean_absolute_difference_as_percent_of_the_mean_size": 4.0, "mean_absolute_difference_in_changes_between_members_as_percent_of_their_mean_size": 10.2}, "RPBE against rev-vdW-DF2": {"on_each_member's_sign": {"agree": 4, "disagree": 0}, "on_each_pair's_order": {"agree": 3, "disagree": 0, "too_close_to_tell": 3}, "mean_difference": -0.0025, "mean_absolute_difference_as_percent_of_the_mean_size": 15.5, "mean_absolute_difference_in_changes_between_members_as_percent_of_their_mean_size": 67.0}}}]}